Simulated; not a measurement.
{"material": "amorphous Si₉₅K₅ oxide", "family": "silicate glasses and oxynitrides", "design": {"base": "Si", "second": "K", "second_percent": 5, "third": null, "third_percent": 0, "fourth": null, "fourth_percent": 0, "nitrogen": 0}, "nominal_atomic_percent": {"K": 1.71, "O": 65.81, "Si": 32.48}, "method": "One cell of this glass, which learned potentials quenched from the melt and DFT then relaxed. One cell's values scatter about the glass's. Springs kept the hot anions from pairing. So fast a quench leaves more disorder than a real glass has, and the composition may really crystallise or unmix. VASP then calculated the cells in r²SCAN+rVV10 at one k-point, without spin. A cell counts as relaxed if no force is over 0.15 eV/Å. A learned potential proposes how the ions follow a strain or a field, and directions in which it slides are pinned. That can leave one cell's modulus a fifth too high. The moduli are Voigt's averages, an upper bound. Neighbours are counted within 1.32 times the cation's usual distance to its three nearest anions, and their means are over the cations. The mean bond length averages each kind of bond's median. The formation energy is from the elements' crystals and molecules, whose runs had their own cutoff and k-meshes, with no correction. The electrons' responses are plain r²SCAN's. The spectrum is of independent electrons on a finer mesh, with the empty bands raised by HSE06's shift. Tauc's line is fitted where α is 30,000 to 200,000 per cm, and no gap is given where it ends well below the cells' lowest transitions. The index is at 633 nm, from ε∞ in a finite field, with that spectrum's dispersion.", "check_against_measurements": {"summary": "Against measurements on dense films and bulk glasses of oxides and oxynitrides, this method's mean error, and its root-mean-square error in a change, were: density 1% low and 5% (45 cases); Young's modulus 18% low and 21% (29 cases); index 1% high and 3% (34 cases); dielectric constant κ 3% low and 37% (76 cases); Tauc gap 13% low and 23% (31 cases, and 1 with no value). Over amorphous materials of all sorts, they were 1% high and 2% for 50 bond lengths, and 1% high and 13% for 53 coordination numbers. No formation energy or thermal conductivity was compared.", "properties": {"density": {"bar": "met", "least_change_taken_as_resolved": "12%"}, "Young's modulus": {"bar": "missed, with an error in a change of 21% (23% among films), against a bar of 11% and 64% for predicting no change", "least_change_taken_as_resolved": "26%"}, "refractive index": {"bar": "missed, with an error in a change of 4.1% among films, against a bar of 3.5% and 19% for predicting no change", "least_change_taken_as_resolved": "7%"}, "dielectric constant κ": {"bar": "missed, with an error in a change of 37% (45% among films), against a bar of 15% and 90% for predicting no change", "least_change_taken_as_resolved": "45%"}, "Tauc gap": {"bar": "missed, with an error in a change of 23%, against a bar of 9% and 39% for predicting no change", "least_change_taken_as_resolved": "26%"}, "mean bond length": {"bar": "missed, with an error in a change of 2.7% among films, against a bar of 2% and 22% for predicting no change", "least_change_taken_as_resolved": "4%"}, "mean coordination number": {"bar": "missed, with an error in a change of 13% (15% among films), against a bar of 10% and 69% for predicting no change", "least_change_taken_as_resolved": "17%"}}}, "atoms_in_the_cell": {"K": 2, "O": 67, "Si": 33}, "density_g_per_cm3": 2.211, "youngs_modulus_gpa": 68.033, "mean_coordination": 4.229, "mean_bond_length_angstrom": 1.763, "formation_energy_ev_per_atom": -2.975, "static_dielectric_constant": 4.131, "refractive_index": 1.462, "tauc_gap_ev": 7.886, "bulk_modulus_gpa": 32.683, "shear_modulus_gpa": 29.501, "electronic_dielectric_constant": 2.114, "hse06_gap_between_levels_at_gamma_ev": 5.381, "failures": [], "structure_from_the_learned_potential": {"cubic_cell_side_angstrom": 11.616, "positions_angstrom": {"K": [[10.162, 8.179, 1.656], [8.113, 3.753, 1.69]], "O": [[1.809, 6.284, 9.849], [9.124, 1.6, 11.037], [2.868, 2.63, 9.256], [9.311, 1.104, 7.46], [1.851, 0.618, 10.53], [2.19, 0.73, 5.199], [3.415, 6.962, 1.969], [8.718, 3.669, 6.178], [3.792, 4.982, 8.601], [11.584, 1.237, 8.694], [10.743, 5.088, 5.161], [7.222, 8.805, 1.136], [4.473, 0.955, 10.541], [7.108, 7.901, 4.619], [2.361, 7.999, 5.01], [3.156, 9.532, 1.838], [1.102, 8.18, 2.772], [6.794, 1.153, 6.733], [7.434, 11.057, 11.348], [5.013, 9.389, 3.785], [1.503, 7.786, 0.333], [2.704, 9.569, 7.012], [11.416, 7.697, 4.999], [7.581, 8.052, 7.893], [9.543, 6.921, 6.587], [3.217, 2.581, 3.471], [4.579, 1.508, 5.475], [6.128, 3.549, 5.747], [9.049, 6.064, 8.965], [4.58, 2.194, 1.267], [7.869, 10.625, 7.98], [11.092, 0.042, 11.052], [5.031, 2.717, 7.901], [7.257, 5.639, 7.001], [5.397, 9.28, 11.045], [4.369, 4.605, 2.086], [10.889, 6.899, 10.73], [2.724, 7.039, 7.504], [2.313, 3.281, 1.031], [4.343, 7.272, 9.622], [9.219, 6.943, 3.926], [5.492, 9.45, 8.478], [4.701, 7.918, 5.972], [3.827, 0.047, 3.314], [3.137, 0.149, 8.333], [11.606, 2.632, 11.508], [0.883, 10.437, 8.907], [7.33, 1.154, 9.262], [10.205, 1.391, 1.731], [11.12, 2.773, 6.505], [7.927, 6.499, 2.029], [6.395, 9.8, 6.071], [11.459, 0.198, 6.236], [0.136, 3.393, 2.371], [9.405, 4.729, 11.361], [6.716, 1.931, 0.05], [8.216, 7.113, 11.126], [5.508, 10.758, 1.566], [0.806, 10.123, 4.502], [3.163, 9.512, 9.65], [0.75, 5.217, 0.443], [5.762, 6.488, 3.258], [7.57, 5.129, 4.353], [5.715, 6.54, 0.664], [0.184, 0.923, 3.659], [4.986, 3.51, 10.472], [9.968, 2.755, 4.089]], "Si": [[2.339, 8.12, 1.7], [9.401, 6.062, 10.566], [5.61, 2.217, 6.479], [10.167, 3.613, 5.483], [4.827, 6.161, 2.018], [3.159, 8.121, 6.395], [3.142, 6.413, 8.936], [7.678, 0.963, 10.813], [6.846, 9.444, 7.585], [3.582, 3.208, 2.02], [4.207, 3.516, 9.031], [8.361, 6.661, 7.647], [3.472, 1.228, 4.352], [7.39, 4.531, 5.831], [2.45, 10.287, 8.427], [7.836, 0.611, 7.829], [5.153, 2.173, 11.39], [10.54, 1.432, 0.13], [0.754, 0.067, 4.911], [6.402, 10.018, 0.444], [5.785, 8.708, 5.033], [0.758, 3.674, 0.885], [0.814, 6.541, 11.112], [10.879, 1.337, 7.237], [3.115, 1.088, 9.657], [4.365, 10.311, 2.631], [7.212, 7.197, 0.762], [7.496, 6.621, 3.648], [10.963, 2.114, 2.988], [0.491, 0.148, 9.783], [0.997, 8.524, 4.357], [4.642, 8.859, 9.707], [10.197, 6.647, 5.147]]}}, "structure_relaxed_by_dft": {"cubic_cell_side_angstrom": 11.597, "positions_angstrom": {"K": [[10.148, 8.153, 1.647], [8.12, 3.753, 1.683]], "O": [[1.831, 6.261, 9.84], [9.117, 1.598, 10.992], [2.865, 2.618, 9.262], [9.306, 1.119, 7.479], [1.861, 0.59, 10.532], [2.174, 0.739, 5.204], [3.404, 6.956, 1.954], [8.697, 3.683, 6.179], [3.805, 4.966, 8.582], [11.595, 1.248, 8.69], [10.729, 5.076, 5.13], [7.208, 8.787, 1.14], [4.482, 0.94, 10.534], [7.102, 7.906, 4.597], [2.36, 7.97, 4.994], [3.144, 9.529, 1.82], [1.098, 8.167, 2.766], [6.801, 1.158, 6.711], [7.431, 11.038, 11.33], [4.994, 9.38, 3.77], [1.492, 7.787, 0.322], [2.705, 9.55, 6.99], [11.394, 7.686, 5.001], [7.562, 8.045, 7.88], [9.504, 6.883, 6.566], [3.207, 2.59, 3.484], [4.576, 1.486, 5.471], [6.102, 3.542, 5.736], [9.015, 6.036, 8.948], [4.569, 2.185, 1.28], [7.866, 10.614, 7.966], [11.076, 0.036, 11.04], [5.025, 2.691, 7.899], [7.205, 5.635, 6.999], [5.387, 9.264, 11.034], [4.369, 4.6, 2.087], [10.878, 6.886, 10.682], [2.729, 7.024, 7.491], [2.307, 3.282, 1.039], [4.364, 7.254, 9.597], [9.205, 6.936, 3.906], [5.481, 9.455, 8.464], [4.704, 7.905, 5.958], [3.799, 0.055, 3.305], [3.137, 0.142, 8.324], [11.595, 2.629, 11.487], [0.878, 10.413, 8.886], [7.294, 1.155, 9.248], [10.173, 1.392, 1.72], [11.109, 2.782, 6.499], [7.913, 6.475, 2.018], [6.383, 9.799, 6.056], [11.428, 0.202, 6.233], [0.12, 3.39, 2.37], [9.413, 4.716, 11.346], [6.716, 1.924, 0.069], [8.215, 7.099, 11.105], [5.503, 10.756, 1.565], [0.807, 10.104, 4.505], [3.152, 9.48, 9.634], [0.747, 5.222, 0.45], [5.75, 6.5, 3.246], [7.549, 5.131, 4.351], [5.704, 6.527, 0.65], [0.173, 0.911, 3.647], [4.983, 3.5, 10.47], [9.935, 2.737, 4.093]], "Si": [[2.329, 8.117, 1.687], [9.394, 6.046, 10.54], [5.6, 2.204, 6.471], [10.144, 3.608, 5.478], [4.817, 6.156, 2.007], [3.16, 8.101, 6.377], [3.158, 6.395, 8.917], [7.667, 0.964, 10.792], [6.835, 9.441, 7.571], [3.575, 3.206, 2.027], [4.206, 3.501, 9.026], [8.326, 6.645, 7.636], [3.456, 1.231, 4.355], [7.358, 4.53, 5.827], [2.444, 10.263, 8.409], [7.828, 0.62, 7.821], [5.152, 2.162, 11.388], [10.525, 1.433, 0.12], [0.743, 0.067, 4.91], [6.394, 10.006, 0.447], [5.777, 8.706, 5.015], [0.752, 3.676, 0.888], [0.819, 6.533, 11.083], [10.873, 1.349, 7.241], [3.117, 1.072, 9.654], [4.348, 10.309, 2.619], [7.203, 7.182, 0.753], [7.486, 6.618, 3.635], [10.932, 2.106, 2.984], [0.498, 0.138, 9.773], [0.995, 8.507, 4.353], [4.639, 8.846, 9.69], [10.178, 6.631, 5.131]]}}, "run_times": ["melt and quench on the learned potential PET-MAD-S 1.6 (with VASP's single points, to correct its pressure), 4 runs (99 to 102 atoms): 3,650 to 4,857 s each on 4 vCPUs (Intel Xeon).", "r²SCAN+rVV10 relaxation in VASP, 6 runs (99 to 102 atoms): 294 to 1,036 s each on 16 vCPUs (AMD EPYC, Intel Xeon).", "r²SCAN response to a field in VASP, 4 runs (99 to 102 atoms): 827 to 2,275 s each on 16 vCPUs (AMD EPYC, Intel Xeon).", "r²SCAN+rVV10 force constants in VASP, 4 runs (99 to 102 atoms): 546 to 1,060 s each on 16 vCPUs (AMD EPYC, Intel Xeon).", "r²SCAN+rVV10 elastic constants in VASP, 6 runs (99 to 102 atoms): 602 to 1,216 s each on 16 vCPUs (AMD EPYC, Intel Xeon).", "HSE06 levels in VASP, 4 runs (99 to 102 atoms): 137 to 209 s each on 16 vCPUs (AMD EPYC, Intel Xeon).", "r²SCAN optical spectrum in VASP, 4 runs (99 to 102 atoms): 379 to 1,182 s each on 16 vCPUs (AMD EPYC, Intel Xeon).", "melt and quench on the learned potential PET-MAD-S 1.6, 2 runs (99 atoms): 3,939 to 9,451 s each on 4 vCPUs (AMD EPYC, Intel Xeon).", "r²SCAN response to a field in VASP (again, by damped steps, as the Born charges had missed their sum rule) (99 atoms): 2,559 s on 16 vCPUs (AMD EPYC)."]}